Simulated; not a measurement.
{"material": "amorphous Si₂₅Se₇₅", "nominal_atomic_percent": {"Se": 75.0, "Si": 25.0}, "how_its_cells_were_made": "A learned potential (a NEP) cooled 6 melts of about 100 atoms (starting temperature 1200 K) at 0.7 K/ps, under 0.3 GPa, and another, PET-MAD, annealed them. VASP, in r²SCAN+rVV10 without spin, then relaxed each glass's atoms and volume at 0 K. The melts were cooled under a load, which was chosen to bring six trial glasses near their measured densities. So fast a quench leaves more disorder than a real glass has, and the composition may really crystallise or unmix.", "cell": "Number 1 of 6. One cell's values scatter about the glass's.", "atoms_in_the_cell": {"Se": 75, "Si": 25}, "structure": {"method": "A learned potential's quench, last relaxed in r²SCAN+rVV10 by our DFT code.", "cubic_cell_side_angstrom": 14.582, "positions_angstrom": {"Se": [[12.65, 6.58, 6.02], [12.66, 9.4, 11.14], [5.96, 2.74, 6.76], [9.01, 12.31, 4.19], [5.47, 10.61, 10.35], [0.73, 3.83, 5.85], [5.69, 4.95, 14.25], [3.34, 7.93, 8.5], [0.58, 12.09, 5.39], [3.63, 11.6, 9.18], [9.03, 8.82, 6.37], [9.16, 1.23, 5.68], [10.58, 7.5, 13.87], [2.74, 9.41, 3.95], [10.51, 7.03, 9.35], [9.02, 3.81, 8.35], [7.26, 10.84, 8.85], [5.47, 11.06, 2.07], [13.9, 5.17, 2.65], [8.03, 4.98, 13.74], [0.69, 12.38, 7.72], [3.63, 2.05, 11.86], [0.47, 1.25, 3.15], [9.37, 5.1, 6.4], [12.43, 13.21, 12.34], [6.24, 7.56, 3.01], [8.44, 4.15, 3.08], [0.09, 6.79, 9.81], [6.13, 3.96, 10.32], [4.05, 12.52, 13.09], [0.33, 3.82, 14.33], [12.62, 11.06, 3.27], [9.96, 2.29, 0.2], [12.2, 14.35, 5.11], [11.4, 7.38, 4.11], [14.28, 1.74, 11.21], [11.43, 0.68, 9.45], [3.72, 8.5, 0.39], [13.09, 7.38, 2.52], [3.87, 14.55, 1.75], [2.81, 5.81, 3.39], [11.76, 11.06, 6.88], [11.06, 1.94, 2.27], [10.65, 0.04, 11.55], [1.97, 9.48, 11.68], [5.77, 14.05, 5.5], [2.67, 4.29, 8.88], [9.3, 9.74, 2.07], [7.08, 8.55, 13.99], [12.73, 3.93, 8.4], [5.97, 2.92, 0.91], [11.03, 3.91, 11.48], [0.59, 3.77, 12.02], [3.97, 6.26, 5.41], [9.56, 10.87, 12.82], [7.56, 13.67, 12.39], [6.78, 7.03, 8.41], [5.33, 9.84, 6.07], [14.24, 7.38, 13.58], [6.22, 12.86, 14.07], [7.51, 1.45, 12.37], [7.71, 0.09, 8.78], [10.83, 4.11, 3.1], [2.45, 0.82, 6.49], [10.49, 13.26, 0.97], [12.84, 10.52, 0.08], [1.63, 11.52, 1.32], [0.98, 14.58, 14.29], [10.13, 12.62, 7.64], [3.35, 6.04, 11.85], [2.44, 3.33, 0.69], [3.89, 2.65, 3.89], [0.26, 10.18, 8.45], [0.21, 7.42, 5.67], [5.45, 0.11, 9.52]], "Si": [[10.08, 13.74, 5.64], [10.82, 4.77, 9.38], [5.74, 1.82, 11.0], [3.35, 10.18, 1.9], [7.0, 9.06, 7.41], [0.78, 5.59, 4.39], [4.51, 1.36, 5.67], [11.29, 11.96, 13.84], [8.95, 6.95, 7.66], [2.75, 13.23, 0.26], [9.22, 9.26, 14.41], [12.42, 8.72, 13.3], [5.79, 8.94, 1.24], [3.91, 4.07, 10.81], [1.96, 1.19, 1.39], [7.17, 0.83, 6.69], [10.49, 11.65, 2.59], [12.88, 12.19, 5.23], [2.34, 6.35, 9.79], [8.19, 3.54, 0.91], [12.43, 2.59, 10.23], [1.83, 2.17, 4.74], [2.31, 9.76, 9.41], [4.66, 8.27, 4.54], [0.04, 8.29, 11.51]]}}, "density": {"method": "The volume that VASP's r²SCAN+rVV10 gave after the learned potential's quench.", "known_error": "It was about 4% under the measured density in 32 chalcogenide glasses and films.", "g_per_cm3": 3.55}, "thermal_conductivity": {"method": "Calculated by the harmonic theory of Allen and Feldman, in r²SCAN+rVV10 without spin, by our plane-wave PAW DFT code. That relaxed the cell's atoms again at its volume, to 0.003 eV/Å, and found its force constants by perturbation theory, at 300 eV and Γ. They were interpolated to 4×4×4 wavevectors, with the long-ranged forces of the Born charges. A mode's diffusivity sums its couplings to the others by the heat flux, and we gave that sum's delta function a Gaussian's standard deviation of 0.44 meV, which is four spacings of the lower half of the modes. The modes have Bose–Einstein statistics, and the structure is frozen at every temperature. Anharmonicity, the long free paths of sound waves, any electrons' heat and a film's interfaces are left out.", "known_error": "It usually reads low, and it failed its check on changes. For about 35 chalcogenide glasses and films at room temperature, it gave a median of about 0.75 of the measured value, and 0.6 to 1.15 for eight in ten. Most bulk selenides read about 0.7, as did Ge₂Sb₂Te₅, the best-measured film, while one laboratory's films and two Te-rich glasses mostly read high. It followed the changes among bulk Ge–Ga–Se glasses, but among like tellurides it did worse than assuming none. Other temperatures are unchecked, and many such glasses soften or crystallise below 600 K.", "at_300_k_w_per_m_k": 0.143, "along_x_y_and_z_at_300_k_w_per_m_k": [0.16, 0.133, 0.135], "by_temperature_w_per_m_k": {"100 K": 0.118, "150 K": 0.129, "200 K": 0.136, "250 K": 0.14, "300 K": 0.143, "400 K": 0.146, "500 K": 0.148, "600 K": 0.149}}, "dielectric_response": {"method": "Perturbation theory in r²SCAN+rVV10 by our DFT code, on one shifted k-point, with the ions' part from the harmonic modes at Γ. One soft mode can dominate that part in a cell.", "known_error": "These weren't checked against measurements, and defect levels in a quenched cell's gap can inflate them. In 99 chalcogenide cells the electronic constant was a median 6% above that of a method in VASP, and the static one 9%.", "electronic_dielectric_constant": 5.01, "static_dielectric_constant": 6.09, "mean_born_charges_e": {"Se": -0.75, "Si": 2.26}}, "run_times": ["r²SCAN+rVV10 relaxation, perturbation theory with a field and Allen–Feldman sums in our DFT code (100 atoms): 955 s on 16 vCPUs (AMD EPYC)."]}